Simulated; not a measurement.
{"formula": "La2O3", "space_group": "Ia-3", "property": "core-level shift in X-ray photoemission", "of": {"line": "La 3d", "reference": "fcc lanthanum, in space group 225"}, "method": {"name": "r²SCAN without spin–orbit coupling, with a core electron taken out of one atom in a supercell of 40 atoms, and the valence electrons relaxed (ΔSCF). Our own script subtracts the reference crystal's result", "program": "VASP 6.6.1, with our DFT code and pydefect 0.10.1 for a charged supercell's images", "known_error": "We have set no line of La against a measurement, and it may miss by more than other elements' did. In our tests on 16 lines of oxides with a gap, 11 shifts were 0.4 to 1.5 eV above the measured ones, by 1.1 on average, and the others, which were Ti's and those of the narrow-gap Bi₂O₂Se, were up to 0.8 below them."}, "notes": ["The hole leaves the supercell charged. The screening part includes a correction of +0.58 eV for its periodic images, with the electrons' permittivity of 4.0 that our DFT code gives in r²SCAN.", "Counted from the valence band's top, as the known error's measurements of such crystals are too, a shift tells as much of that top as of the atom's charge. Counted from the Fermi level, as most spectra are, the line would lie higher by up to that top's real distance from the conduction band. The top is r²SCAN's, whose error differs between kinds of state, so a small shift between two crystals with unlike tops may be the functional's.", "A real line of La is often split, since a hole can change the filling of the f shell or couple to it, and this gives only one energy for it. The shell needn't screen the hole here as it does in the reference, which can itself shift the line by 1 eV or more. In our tests, a second code's shift was 0.7 eV lower than VASP's for La in LaN, and 1.2 for Ce in CeO₂.", "The sites of La are numbered as the structure lists them, and a value without a site is the mean over its atoms.", "A positive shift is a higher binding energy than the reference's. The initial-state part is from the level's depth in the ground state, and the screening part is positive where the hole is screened less well than in the reference. Satellites, vibrations and surfaces are left out.", "The level's depth is from the crystal's own cell, and the screening part from two runs of the supercell with the same settings, with the hole and without. There the hole's atom is a species of its own, and the others may have softer PAW files.", "The reference was calculated at its structure as relaxed in r²SCAN.", "The remaining notes are on the crystal's structure and ground state.", "The gap in r²SCAN is typically 20 to 30% too narrow, by our tests."], "values": {"binding_energy_shift_eV": 0.22, "initial_state_part_eV": -3.92, "screening_part_eV": 4.14, "binding_energy_shift_by_site_eV": {"La1": 0.14, "La2": 0.25}, "initial_state_part_by_site_eV": {"La1": -3.93, "La2": -3.91}, "screening_part_by_site_eV": {"La1": 4.07, "La2": 4.16}, "counted_from": "the valence band's top", "reference_counted_from": "the Fermi level"}, "structure": {"cell": {"a": 11.379}, "sites": [["La", "8a", 0, 0, 0], ["La", "24d", 0.2789, 0, 0.25], ["O", "48e", 0.102, 0.1393, 0.6285]], "relaxed_in": "r²SCAN", "starting_structure": "a calculated one from the Materials Project"}, "ground_state": {"method": "r²SCAN", "program": "our DFT code", "energy_above_hull_meV_per_atom": 0, "magnetic_order": "none"}, "notes_on_the_results": {"notes": ["Only the shift is given, since we have no measured line of the reference to set a scale."]}, "run_times": {"this_property": ["Our DFT code, r²SCAN DFPT permittivity and Born charges with their ground state (40 atoms, 3×3×3 k-mesh, 3×3×3 k-mesh for the density and further k-points of its own for the field's response): 36 s on 16 vCPUs (AMD EPYC).", "pydefect, image-charge correction: 2 s on 4 vCPUs (AMD EPYC).", "Its runs, timed or not, include those on its reference."]}}